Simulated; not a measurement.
{"formula": "C12H9CdN3O4", "space_group": "P-1", "property": "orbital make-up of the electronic states", "method": {"name": "r²SCAN+rVV10, with Löwdin's projections of the states", "program": "our DFT code", "known_error": "In our tests on 61 crystals, our DFT code and VASP agreed within 0.05 eV on a centre and 1 point on a share nine times in ten, but another choice of orbitals often changes a share by 10 to 60% of itself, and typically moves a centre by 0.1 eV, or by 0.3 for an early metal's d and 0.7 for a metal's p."}, "notes": ["Our DFT code projects the states on free atoms' orbitals, made orthogonal by Löwdin's method, and our own script averages over energy, so counts and shares are approximate.", "A shell's centre is the mean energy of the middle 80% of its filled states, over all its element's atoms, and its marks are the means around their 10% and 90% points. Its count includes its share of the bonds, so a formally empty shell has one too.", "What a shell has below the lowest energy that is counted, as in the 2s bands of N, O and F, is left out, so its count can be short.", "In our tests against measurement (in arXiv:1505.05245 and arXiv:2007.11150), r²SCAN put the d states of Zn and Cd 1.6 to 3.2 eV too high.", "Energies are from the valence-band top, and states are counted down to −12 eV, or −17 for Cd 4d. A shell may have gaps between its marks, so its centre is a mean and needn't be a level. Weight in a distant band can pull a mark far out, and the centre too.", "The shares of the highest filled and the lowest empty state are means over any states that are degenerate with them. Those within 0.3 eV can differ, since a flatter band nearby can outweigh that state.", "The rest of the states lies in shells that aren't named, such as most elements' outer s, or in no orbital, as between the atoms. Most metals' empty p shells aren't projected on, so their neighbours' counts and shares take in part of that weight.", "The remaining notes are on the crystal's structure and ground state.", "The gap in r²SCAN+rVV10 is typically 20 to 30% too narrow, by our tests."], "structure": {"cell": {"a": 7.527, "b": 8.634, "c": 8.75, "alpha": 83.94, "beta": 87.59, "gamma": 89.52}, "sites": [["Cd", "2i", 0.2378, 0.1236, 0.4294], ["C", "2i", 0.0076, 0.9966, 0.7522], ["C", "2i", 0.1198, 0.3825, 0.8351], ["C", "2i", 0.1302, 0.0902, 0.8436], ["C", "2i", 0.1615, 0.5047, 0.7245], ["C", "2i", 0.2248, 0.4318, 0.5962], ["C", "2i", 0.2748, 0.4935, 0.4387], ["C", "2i", 0.3002, 0.6514, 0.3941], ["C", "2i", 0.3031, 1.0037, 0.8785], ["C", "2i", 0.3371, 0.6991, 0.2397], ["C", "2i", 0.327, 0.4329, 0.1898], ["C", "2i", 0.3509, 0.5886, 0.1352], ["C", "2i", 0.4139, 0.956, 0.7412], ["O", "2i", 0.0231, 0.1411, 0.1954], ["O", "2i", 0.0593, 0.935, 0.3669], ["O", "2i", 0.3425, 0.939, 0.6171], ["O", "2i", 0.4242, 0.0704, 0.2331], ["N", "2i", 0.1588, 0.2486, 0.7731], ["N", "2i", 0.2238, 0.2771, 0.6291], ["N", "2i", 0.2889, 0.3868, 0.3372], ["H", "2i", 0.0652, 0.3783, 0.9515], ["H", "2i", 0.0617, 0.105, 0.954], ["H", "2i", 0.1419, 0.6276, 0.7338], ["H", "2i", 0.2899, 0.7352, 0.4779], ["H", "2i", 0.2677, 0.8953, 0.9493], ["H", "2i", 0.3531, 0.8222, 0.2031], ["H", "2i", 0.3356, 0.3407, 0.1146], ["H", "2i", 0.3836, 0.0696, 0.9495], ["H", "2i", 0.3773, 0.6212, 0.0134]], "relaxed_in": "r²SCAN+rVV10", "starting_structure": "a measured one from the Crystallography Open Database"}, "values": {"filled_shells": {"Cd 4d": {"electrons_per_atom": 10.0, "centre_eV": -6.07, "lower_mark_eV": -7.0, "upper_mark_eV": -4.3}, "C 2p": {"electrons_per_atom": 2.6, "centre_eV": -4.96, "lower_mark_eV": -9.5, "upper_mark_eV": -1.1}, "O 2p": {"electrons_per_atom": 4.8, "centre_eV": -2.77, "lower_mark_eV": -6.8, "upper_mark_eV": -0.3}, "N 2p": {"electrons_per_atom": 3.3, "centre_eV": -4.54, "lower_mark_eV": -9.8, "upper_mark_eV": -0.7}, "H 1s": {"electrons_per_atom": 0.7, "centre_eV": -5.71, "lower_mark_eV": -9.8, "upper_mark_eV": -3.1}}, "shares_within_0.3_eV_of_the_valence_band_top_percent": {"O 2p": 47, "C 2p": 35, "N 2p": 13, "Cd 4d": 2, "H 1s": 1, "the rest": 2}, "shares_within_0.3_eV_of_the_conduction_band_bottom_percent": {"C 2p": 58, "N 2p": 35, "O 2p": 1, "the rest": 6}, "shares_of_the_highest_filled_state_percent": {"C 2p": 57, "O 2p": 23, "N 2p": 17, "the rest": 2}, "shares_of_the_lowest_empty_state_percent": {"C 2p": 58, "N 2p": 36, "O 2p": 1, "the rest": 5}}, "ground_state": {"method": "r²SCAN+rVV10", "program": "our DFT code", "energy_above_hull_meV_per_atom": 202, "magnetic_order": "none"}, "run_times": {"this_property": ["Our DFT code, r²SCAN+rVV10 single point with density of states (58 atoms, 36 k-points, 392-point k-mesh for the density of states): 2.6 min on 16 vCPUs (AMD EPYC)."]}}